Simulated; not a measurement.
{"formula": "RbCa(CO3)F", "space_group": "P-62m", "property": "dielectric response", "method": {"name": "r²SCAN perturbation theory, at 0 K", "program": "dft", "known_error": "In our tests against measurements, in r²SCAN, electronic permittivities of main-group and closed-shell compounds were typically 4% too high (65 crystals), and static ones under 20 were 4% off (85, mostly measured at room temperature)."}, "notes": ["The indices and the reflectance, at normal incidence, hold well below the gap and above the vibrations, and the polarisability is by Clausius and Mossotti's relation. A single permittivity is a mean over directions, and the single index and the reflectance follow from the mean electronic permittivity. The principal indices are listed lowest first, and the birefringence is their spread.", "Tensors have x along a and y in the plane of a and b, and a Born tensor is that of the atom at its site's listed position, with a row for each direction of the field. An element's sites are numbered in the structure's order.", "The listed frequencies are harmonic, at Γ and transverse, with each degenerate set given once. Stability away from Γ wasn't calculated.", "The static permittivity is for a cell that keeps its shape, so it leaves out any part from a piezoelectric strain.", "The remaining notes are on the crystal's structure and ground state.", "The gap in r²SCAN is typically 20 to 30% too narrow, by our tests."], "values": {"static_permittivity": 7.43, "electronic_permittivity": 2.34, "ionic_permittivity": 5.09, "refractive_index": 1.53, "principal_refractive_indices": [1.456, 1.565, 1.565], "birefringence": 0.109, "reflectance_below_the_gap": 0.044, "electronic_polarisability_Å3_per_formula_unit": 7.92, "static_permittivity_tensor": [[8.28, 0, 0], [0, 8.28, 0], [0, 0, 5.73]], "electronic_permittivity_tensor": [[2.45, 0, 0], [0, 2.45, 0], [0, 0, 2.12]], "born_charges_e": [{"site": "Rb", "mean": 1.24, "tensor": [[1.21, 0, 0], [0, 1.2, 0], [0, 0, 1.31]]}, {"site": "Ca", "mean": 2.4, "tensor": [[2.36, 0, 0], [0, 2.49, 0], [0, 0, 2.34]]}, {"site": "C1", "mean": 2.22, "tensor": [[3.24, 0, 0], [0, 3.24, 0], [0, 0, 0.2]]}, {"site": "C2", "mean": 2.03, "tensor": [[2.94, 0.06, 0], [-0.06, 2.94, 0], [0, 0, 0.2]]}, {"site": "O1", "mean": -1.57, "tensor": [[-2.8, 0, 0], [0, -1.13, 0], [0, 0, -0.79]]}, {"site": "O2", "mean": -1.47, "tensor": [[-1.57, -0.35, 0], [-0.28, -2.17, 0], [0, 0, -0.67]]}, {"site": "F", "mean": -1.22, "tensor": [[-1.01, 0, 0], [0, -0.94, 0], [0, 0, -1.71]]}], "infrared_active_frequencies_cm-1": [79, 87, 104, 110, 115, 139, 165, 192, 226, 259, 273, 411, 701, 712, 722, 847, 857, 1441, 1482, 1498], "permittivity_that_each_adds": [0.52, 1.63, 0.58, 0.05, 0.04, 0.27, 0.33, 0.04, 0.0, 0.18, 0.99, 0.24, 0.0, 0.01, 0.0, 0.01, 0.0, 0.18, 0.01, 0.0], "other_optical_frequencies_cm-1": [59, 65, 78, 79, 95, 113, 120, 124, 126, 169, 185, 237, 255, 282, 292, 411, 847, 1066, 1068, 1135], "highest_polar_longitudinal_frequency_cm-1": 1535}, "structure": {"cell": {"a": 9.163, "c": 4.433}, "sites": [["Rb", "3f", 0.2812, 0, 0], ["Ca", "3g", 0.6125, 0, 0.5], ["C", "1b", 0, 0, 0.5], ["C", "2d", "1/3", "2/3", 0.5], ["O", "3g", 0.8599, 0, 0.5], ["O", "6k", 0.2054, 0.516, 0.5], ["F", "3f", 0.6157, 0, 0]], "relaxed_in": "r²SCAN", "starting_structure": "a measured one from the Crystallography Open Database"}, "ground_state": {"method": "r²SCAN", "program": "dft", "energy_above_hull_meV_per_atom": 0, "magnetic_order": "none"}, "notes_on_the_results": {"notes": ["Of the 5.09 that the ions add to the mean permittivity, 1.63 comes from the vibration at 87 cm⁻¹ (kinetic energy 60% Rb and 21% F), 0.99 from that at 273 cm⁻¹ (65% Ca and 29% O) and 0.58 from that at 104 cm⁻¹ (58% Rb, 20% O and 11% Ca). The lowest vibration that adds 0.1 or more is at 79 cm⁻¹ (91% Rb), and adds 0.52. The polar vibrations' mean frequency, weighted by what each adds and taken over inverse squares, is 113 cm⁻¹.", "The lowest optical vibration's kinetic energy is 90% Rb, and the highest one's 72% C and 28% O."]}, "run_times": {"this_property": ["r²SCAN DFPT Γ-point phonons, permittivity and Born charges with their ground state (21 atoms, 45 k-points, further k-points of its own for the field's response): 40 s on 16 vCPUs (AMD EPYC)."]}}